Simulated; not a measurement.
{"formula": "YZnIn", "space_group": "P-6m2", "property": "relaxed structure and formation energy", "method": {"name": "r²SCAN", "program": "dft", "known_error": "On alloys and other crystals with few anions or none in our tests, it missed measured formation enthalpies by 0.05 eV per atom and volumes by 1.5% on average. Its competing phases and elements may have used any of our builds. Put on one zero, their energies agreed within 0.13 meV per atom in nine of ten, but about one magnetic run in fifty ended in another state."}, "notes": ["A learned potential took the relaxation's first steps, and DFT finished it. No distortion of lower symmetry was looked for, except any that an order of spins or orbitals brings, so the crystal may be unstable against one.", "The hull is built from a list of measured and predicted phases of these elements, in the same method. Most of those were relaxed by a learned potential and then loosely by DFT, which in a few left the potential's cell as it was.", "In our tests the cohesive energies of 22 transition metals missed by 0.4 eV per atom on average, and a compound carries its elements' errors in proportion.", "The states at the Fermi level are averaged over about 0.1 eV.", "The formation energy is relative to hcp Y (ferromagnetic in r²SCAN, unlike the real metal; the moments lower that metal by about 40 meV per Y atom), hcp Zn and tetragonal In."], "caution": "Some of these results are doubtful; see the notes after them.", "structure": {"cell": {"a": 4.629, "c": 3.65}, "sites": [["Y", "1a", 0, 0, 0], ["Zn", "1d", "1/3", "2/3", 0.5], ["In", "1f", "2/3", "1/3", 0.5]], "relaxed_in": "r²SCAN", "before_relaxation": {"source": "a calculated one from the Alexandria database", "space_group": "P-6m2", "cell": {"a": 4.682, "c": 3.62}, "sites": [["Y", "1a", 0, 0, 0], ["Zn", "1d", "1/3", "2/3", 0.5], ["In", "1f", "2/3", "1/3", 0.5]]}}, "values": {"formation_energy_eV_per_atom": -0.537, "energy_above_hull_meV_per_atom": 56, "cohesive_energy_eV_per_atom": 3.2, "band_gap_eV": 0.0, "states_at_fermi_level_per_eV_per_atom": 0.54, "unenhanced_sommerfeld_coefficient_mJ_per_K2_per_mol_of_atoms": 1.28, "density_g_per_cm3": 6.6, "volume_Å3_per_atom": 22.57, "magnetic_order": "ferromagnetic", "kind_of_order_is_decided_in_this_method": false, "dimensions_of_bonding": 3, "is_polar": false, "nearest_neighbours_Å": {"Zn–In": 2.67, "Y–Zn": 3.24}, "neighbours": {"Y": "6 Zn at 3.24 Å, 6 In at 3.24 Å and 2 Y at 3.65 Å", "Zn": "3 In at 2.67 Å and 6 Y at 3.24 Å", "In": "3 Zn at 2.67 Å and 6 Y at 3.24 Å"}, "shortest_distances_of_other_pairs_Å": {"Zn–Zn": 3.65, "In–In": 3.65}, "lowest_mixture_of_other_formulas": [{"formula": "Y3Zn4In2", "space_group": "C2/m", "share_of_atoms": 0.538, "formation_energy_eV_per_atom": -0.513, "structure_is_from": "Alexandria"}, {"formula": "Y3In5", "space_group": "Pnma", "share_of_atoms": 0.342, "formation_energy_eV_per_atom": -0.621, "structure_is_from": "the Materials Project"}, {"formula": "Y3Zn11", "space_group": "Immm", "share_of_atoms": 0.12, "formation_energy_eV_per_atom": -0.381, "structure_is_from": "the Materials Project"}], "energy_above_that_mixture_meV_per_atom": -3}, "notes_on_the_results": {"notes": ["The crystal lies 56 meV per atom above another structure of this formula, one built by analogy with a form of ErZnGa, in space group P6_3mc. That structure has a formation energy of −0.593 eV per atom and 22.6 Å³ per atom, and is listed with 6 atoms in its primitive cell. On its own mesh of k-points, that structure's gap is zero in r²SCAN.", "The magnetic order is undecided, since the lowest states are too close to rank with confidence. DFT often gives a metal weak moments that the real one lacks, so this one's may not be real."]}, "run_times": {"relaxation_and_ground_state": ["The learned potential PET-MAD, first guess at the structure, which DFT may not use (3 atoms): 10 s on 4 vCPUs (AMD EPYC).", "r²SCAN single point, 9 runs: from 8 s (3 atoms, 640 k-points, light settings) to 30 s (6 atoms, 320 k-points, spin-polarised, light settings) on 4 vCPUs, summing to 2.4 min.", "r²SCAN relaxation (3 atoms, 640 k-points, 4 steps): 15 s on 4 vCPUs (Intel Xeon).", "r²SCAN relaxation, 2 runs (3 atoms, 4,050 k-points, 5 steps): 17 s and 32 s (spin-polarised) on 16 vCPUs (Intel Xeon).", "r²SCAN single point with band energies (3 atoms, 4,050 k-points, bands at 248 k-points, spin-polarised): 42 s on 4 vCPUs (AMD EPYC).", "Together these used 27 vCPU-minutes."]}}